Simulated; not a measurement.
{"formula": "HgO", "space_group": "P3_221", "property": "phonon-limited carrier mobility", "of": {"carriers": "holes"}, "method": {"name": "Iterated Boltzmann equation with all phonons and electron–phonon matrix elements in PBEsol at the structure given, dipoles and quadrupoles included, on bands that our own script fitted to HSE06's, with spin–orbit coupling in the bands but not in the permittivities", "program": "ABINIT 10.8.3, and our DFT code for HSE06's bands"}, "notes": ["The conductivity mass is the harmonic mean over three axes.", "Values without an axis are means over directions.", "The acoustic phonons' share is that of the resistivity's mean over directions, on the coarser mesh of wavevectors.", "The remaining notes are on the crystal's structure and ground state.", "The gap in r²SCAN+rVV10 is typically 20 to 30% too narrow, by our tests."], "caution": "Some of these results are doubtful; see the notes after them.", "values": {"drift_mobility_300K_cm2_per_V_s": 7.3, "drift_mobility_by_axis_300K_cm2_per_V_s": {"a": 6.5, "c": 9.0}, "weighted_mobility_300K_cm2_per_V_s": 53, "diffusion_coefficient_300K_cm2_per_s": 0.19, "momentum_relaxation_time_300K_fs": 7.1, "acoustic_branches_share_of_resistance_to_nearest_5_percent": 0, "conductivity_mass_300K_in_electron_masses": 1.7, "conductivity_mass_by_axis_300K_in_electron_masses": {"a": 2.0, "c": 1.4}, "density_of_states_mass_of_all_valleys_300K_in_electron_masses": 3.8, "effective_density_of_states_300K_1e19_per_cm3": 18, "modelled_seebeck_coefficient_at_1e18_per_cm3_300K_microvolt_per_K": 630, "modelled_highest_power_factor_300K_microwatt_per_cm_K2": 6.9, "electronic_permittivity": 5.4, "static_permittivity": 11.3, "highest_phonon_energy_meV": 76}, "structure": {"cell": {"a": 3.567, "c": 8.732}, "sites": [["Hg", "3a", 0.2426, 0, "2/3"], ["O", "3b", 0.537, 0, "1/6"]], "relaxed_in": "r²SCAN+rVV10", "starting_structure": "a calculated one from the Materials Project"}, "ground_state": {"method": "r²SCAN+rVV10", "program": "our DFT code", "energy_above_hull_meV_per_atom": 0, "magnetic_order": "none"}, "notes_on_the_results": {"notes": ["The holes lie in six valleys near k = (0.22, 0, 0.42) in the cell's reciprocal vectors. The band's next maximum is 0.10 eV further from the gap, in two valleys at H. HSE06 can misplace one valley against another by 0.1 eV, which could change the mobility severalfold. The valleys' places and number are PBEsol's.", "The permittivities are PBEsol's, with its gap widened by 1.21 eV, as much as HSE06 widens it between PBEsol's edges. 1/ε∞ − 1/ε₀, together with the polar phonons' energy, sets how strongly those of long wavelength scatter. At shorter wavelengths the scattering keeps more of PBEsol's own screening.", "The Seebeck coefficient and the power factor are from a model with these carriers alone, in which the conductivity is a power of the energy, fitted to the Boltzmann equation's solution. The power factor is the highest within the doping that the model covers, at about 3 × 10²⁰ per cm³. The model leaves out scattering by dopants, screening by their carriers, and phonon drag. In our tests on 19 samples of seven crystals, within the doping that it covers, it gave 0.3 to 1.4 times the measured Seebeck coefficients, and typically 0.8 times. It gave 1.2 to 6 times four measured power factors. With a third as many wavevectors the power factor is 9% higher.", "With PBEsol's own bands (conductivity mass 1.9 mₑ) and electronic permittivity (6.4), the mobility would be about the same. With a third as many wavevectors for the carriers, the mobility changes by under 2%. That is for the mean. The coarser mesh gives 5.8 in the basal plane and 11 along c.", "The holes are scattered so strongly that they may be trapped as polarons and hop. Their mobility would then be far lower than this."], "on_the_method": {"known_error": "It leaves out defects, dopants, polarons and two-phonon scattering, and our tests, in which ten mobilities came out 0.7 to 3.2 times those measured, had no carriers as slow as these."}}, "run_times": {"this_property": ["ABINIT, PBEsol search for band valleys with its ground state (6 atoms, bands with spin–orbit coupling): 48 min on 32 vCPUs (AMD EPYC).", "ABINIT, PBEsol DFPT electron–phonon coupling with its ground state and iterative Boltzmann mobilities (6 atoms, 75-point q-mesh, k-meshes up to 24×24×12 near the band edge, bands with spin–orbit coupling): 7.8 h on 60 vCPUs (Intel Xeon)."]}}